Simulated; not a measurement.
{"formula": "Tl2HgPuS4", "space_group": "P2/m", "property": "refractive index and optical absorption", "method": {"name": "r²SCAN+rVV10 by independent particles, moved to HSE06's gap, without excitons, local fields, phonons or spin–orbit coupling", "program": "dft", "known_error": "We have no test on magnets, and in our tests on 54 other crystals with direct gaps over 1.2 eV, it missed the refractive index measured below the gap by 3% on average."}, "notes": ["Spin–orbit coupling, which is left out, splits a partly filled f shell, and may change the gap and this spectrum markedly.", "The onsets share the error of HSE06's gap. We have no test on such magnets, and in our tests on four magnetic dioxides of actinides HSE06 missed the measured gap by 0.3 eV on average.", "The remaining notes are on the crystal's structure and ground state.", "A partly filled 5f shell has several states in r²SCAN, and a calculation can end in one that is up to 0.1 eV per atom above the lowest, with another gap and another ranking of the magnetic orders.", "r²SCAN puts the filled 5f levels of plutonium too high and the empty ones too low, so the real gap may be much wider than r²SCAN's.", "The ground state's band edges weren't searched for again with spin–orbit coupling, so its gap with that may be too wide. The ground state's two gaps alone don't show whether spin–orbit coupling has inverted the bands.", "r²SCAN+rVV10 can choose the wrong magnetic order, or give one to a crystal that really has none."], "caution": "Some of these results are doubtful; see the notes after them.", "values": {"refractive_index_at_long_wavelengths": 3.24, "electronic_permittivity": 10.5, "refractive_index_at_589_nm": 3.38, "refractive_index_at_589_nm_by_polarisation": {"at 16° from a": 3.12, "along b": 3.4, "at 35° from c": 3.62}, "birefringence_at_long_wavelengths": 0.259, "birefringence_at_589_nm": 0.492, "abbe_number": null, "onset_of_direct_absorption_at_1_per_μm_eV": 0.92, "onset_above_band_gap_eV": 0.15, "onset_of_direct_absorption_at_10_per_μm_eV": 1.59, "direct_absorption_at_589_nm_per_μm": 10, "efficiency_of_an_ideal_solar_cell_0.5_μm_thick_by_direct_absorption_percent": 22.8}, "structure": {"cell": {"a": 6.802, "b": 3.999, "c": 7.841, "beta": 109.19}, "sites": [["Tl", "1a", 0, 0, 0], ["Tl", "1e", 0.5, 0.5, 0], ["Hg", "1f", 0, 0.5, 0.5], ["Pu", "1g", 0.5, 0, 0.5], ["S", "2m", 0.2381, 0, 0.6978], ["S", "2n", 0.2836, 0.5, 0.2884]], "relaxed_in": "r²SCAN+rVV10", "starting_structure": "a calculated one from the Alexandria database"}, "ground_state": {"method": "r²SCAN+rVV10", "program": "dft", "energy_above_hull_meV_per_atom": 65, "magnetic_order": "antiferromagnetic"}, "notes_on_the_results": {"notes": ["Every transition is moved up by 0.52 eV, which makes the least direct gap 0.87 eV, as in HSE06. The band gap in HSE06 is 0.77 eV, and without phonons nothing is absorbed between the two.", "The transition across r²SCAN+rVV10's least direct gap is weak: its Kane energy 2|p|²/m is 0.02 eV, as a mean over polarisations. The first transition at that point whose mean Kane energy is 1 eV or more lies 2.07 eV higher.", "Some polarisation reaches 1 per μm at 0.88 eV, and at 1.06 eV all of them do, a spread of 0.17 eV. The first polarisation lies at 6° from c and the last along b, 90° apart.", "Up to 8 eV, the mean ε₂, smoothed by 0.1 eV, has a peak of 12 at 4.5 eV.", "Light of 589 nm lies above the direct gap, so the index there is the real part of a complex one, which we haven't tested and which can change fast with the wavelength. The mean index rises by 0.2740 from 656 to 486 nm, for an Abbe number of 8.7, which doesn't count, since the crystal absorbs at or near those wavelengths.", "Sunlight (AM1.5G) offers 56.1 mA/cm² above the band gap of 0.77 eV, of which a film 500 nm thick on a mirror, with no reflection at its front, absorbs 50.6 by direct transitions. With only the radiative loss of a perfect absorber with that gap, a film's efficiency would be 22.8%. That is as uncertain as the absorption near the edge.", "The shift exceeds the gap that it corrects, so the strength of the absorption near the edge is uncertain. Where that absorption is strong, the index is uncertain too, even at long wavelengths. In a magnet one shift for all transitions is crude, and those within an ion's own shell, which colour many such crystals, are missing. Its magnetic order, with its orbitals, has less symmetry than the given structure, and so adds to any difference between polarisations. Domains, or warmth, would average that part out. With Tl and Pu, spin–orbit coupling could lower the edge by anything from almost nothing to about 1.2 eV, and no value from this spectrum is corrected for that. If p, d or f levels of Tl, Hg and Pu form a band edge, spin–orbit coupling mixes them, which can brighten a weak or forbidden transition, though not one that parity forbids, and can shrink the spread between polarisations. r²SCAN+rVV10 misplaces the f levels of Pu, so the transitions from or to them are unreliable.", "The remaining notes are on the crystal's structure and ground state.", "The ground state's moments on plutonium are the spins alone, without the orbital moments that spin–orbit coupling brings. The real moments on plutonium, and their order, may be quite different, or they may vanish."]}, "run_times": {"this_property": ["HSE06 single point with band energies, 4 runs (32 atoms, 15 k-points, spin-polarised): from 19 min to 38 min (both of those: bands at 8 k-points) on 32 vCPUs, summing to 1.7 h.", "PBEsol+U single point, 2 runs (32 atoms, 4 k-points, spin-polarised): 58 to 71 s each on 4 vCPUs (Intel Xeon).", "PBEsol+U search for the lowest filling of the orbitals (32 atoms, 4 k-points, spin-polarised, light settings): 22 min on 4 vCPUs (Intel Xeon).", "r²SCAN+rVV10 single point with independent-particle optics, 2 runs (32 atoms, 160 k-points, spin-polarised): 2.7 min (1 k-point for the optics, 88 empty bands) and 80 min (194 empty bands, k·p interpolation between the k-points) on 16 vCPUs (AMD EPYC).", "Together these used 77 vCPU-hours."]}}